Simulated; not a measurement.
{"material": "Cmcm ZrTe₅(010) on P6₃/mmc Mg(10-10)", "family": "joints between two conductors", "design": {"substrate": "Mg", "film": "ZrTe5", "fit": 1}, "method": "One abrupt interface between two stoichiometric slabs in vacuum, at 0 K, with the film strained to the substrate. Indices are on the axes of each space group's standard setting. Each crystal was relaxed beforehand in r²SCAN+rVV10 in VASP. The learned potential PET-MAD ranked its faces and endings, and with D3 chose the arrangement, and but for magnetic metals and some other magnets set the film's thinning and inner displacements and each slab's far face, which DFT holds as they are. r²SCAN+rVV10 in our DFT code (PAW, 480 eV, dipole correction) relaxed up to 6 Å on each side of the interface, and the same atoms of each slab alone, for up to three pairs of endings. The values are those of the pair with the highest work of separation less the cost of its two cuts, which is the potential's less what the bare slabs gain in DFT.", "check_against_measurements": {"summary": "The works were compared with published values for 30 pairs. The 6 pairs of solid elements, whose values rest on estimated surface energies, were 0.27 J/m² off (root mean square), but the 24 of a metal on a carbide, nitride or boride, mostly measured as liquid drops and then raised by 28% (the median by which the solid metals' calculated surface energies exceed their liquids' measured surface tensions), were 1.3 J/m² too high on average, and their differences hardly beat predicting none (1.15 against 1.26 J/m²). The work functions of 41 faces, nearly all of elements, were 0.31 eV off, and 0.11 eV too low on average. Works between other compounds, and the distance, are unchecked. About a fifth of the library was added after this comparison: most of its magnets, ordered alloys and semimetals, every crystal of over 24 atoms, and those with Pr, Nd or a noble gas.", "properties": {"work of separation": {"bar": "missed, with an error in a change of 1.18 J/m², against a bar of 0.45 and 1.44 for predicting no change", "least_change_taken_as_resolved": "1.45 J/m²"}, "contact potential": {"bar": "missed, with an error in a change of 0.41 eV, against a bar of 0.30 and 0.82 for predicting no change", "least_change_taken_as_resolved": "0.45 eV"}}}, "warnings": ["Nothing tests how far the two crystals would react in time, or whether this interface could be grown. Other faces, endings or oxygen contents can give very different values."], "caution": "Some of these results are doubtful; see the notes after them.", "substrate": {"formula": "Mg", "space_group": "P6_3/mmc", "lattice_lengths_A": [3.142, 3.142, 5.236], "face": "(10-10)", "cells_in_the_ending": 1, "outer_planes_before_relaxing": "Mg, Mg at 0.9 Å, Mg at 2.7 Å", "bare_work_function_eV": 3.65}, "film": {"formula": "ZrTe5", "space_group": "Cmcm", "lattice_lengths_A": [4.016, 14.85, 13.684], "face": "(010)", "cells_in_the_ending": 1, "outer_planes_before_relaxing": "Te₂, ZrTe at 1.6 Å, Te₂ at 2.1 Å", "on_the_relaxed_bare_face": "each element's outermost atom lies at a depth of 0.0 Å for Te and 1.7 Å for Zr", "note": "The lattice lengths are the unstrained crystal's, and the bare levels the strained film's.", "bare_work_function_eV": 4.58}, "fit": "3 cells of ZrTe₅(010) on 10 of Mg(10-10), with [100] along [1-213], in 164.5 Å² and 172 atoms; the film is strained by +1.4% and −1.6% in the plane and −0.3% along its normal", "values": {"work_of_separation_J_per_m2": 0.8, "shortest_distance_across_A": 2.68, "contact_potential_eV": 0.93}, "standard_errors": {}, "definitions": {"work_of_separation_J_per_m2": "The energy to part the interface into two relaxed slabs, with the film still strained.", "shortest_distance_across_A": "The shortest distance between an atom of the substrate and one of the film.", "contact_potential_eV": "The film's work function less the substrate's, on the bare faces that join."}, "search": ["the learned potential PET-MAD, with D3's dispersion, relaxed 32 placings, and has a work of separation of 0.98 J/m² for this one", "Mg ends, before relaxing and in one cell of its face, in Mg, Mg at 0.9 Å, Mg at 2.7 Å", "ZrTe₅ ends, before relaxing and in one cell of its face, in Te₂, ZrTe at 1.6 Å, Te₂ at 2.1 Å"], "other_endings": [], "bonding": "shortest distance across 2.68 Å (Te–Mg, the film's atom first); contacts within 1.17 times their covalent radii and 0.7 Å of both atoms' shortest: Te–Mg 16.4 per nm² at 2.68–3.19 Å", "structure": {"cell_A": [[-6.284, 10.473, 0.0], [-9.425, -10.473, 0.0], [0.0, 0.0, 40.32]], "symbols": "Mg Mg Mg Mg Mg Mg Mg Mg Mg Mg Mg Mg Mg Mg Mg Mg Mg Mg Mg Mg Mg Mg Mg Mg Mg Mg Mg Mg Mg Mg Mg Mg Mg Mg Mg Mg Mg Mg Mg Mg Mg Mg Mg Mg Mg Mg Mg Mg Mg Mg Mg Mg Mg Mg Mg Mg Mg Mg Mg Mg Mg Mg Mg Mg Mg Mg Mg Mg Mg Mg Mg Mg Mg Mg Mg Mg Mg Mg Mg Mg Mg Mg Mg Mg Mg Mg Mg Mg Mg Mg Mg Mg Mg Mg Mg Mg Mg Mg Mg Mg Te Te Te Zr Te Te Te Te Zr Te Te Te Te Te Te Zr Te Te Te Te Zr Te Te Te Te Te Te Zr Te Te Te Te Zr Te Te Te Te Te Te Zr Te Te Te Te Zr Te Te Te Te Te Te Zr Te Te Te Te Zr Te Te Te Te Te Te Zr Te Te Te Te Zr Te Te Te", "substrate_atoms": 100, "positions_from_the_learned_potential_A": [[-9.43, 3.92, 7.14], [-11.0, 1.31, 7.9], [-11.0, 3.93, 9.83], [-12.57, 1.31, 10.68], [-9.43, 3.93, 12.53], [-11.0, 1.31, 13.44], [-11.02, 3.97, 15.31], [-12.51, 1.38, 16.13], [-9.49, 3.94, 18.14], [-10.91, 1.31, 18.97], [-6.29, -1.31, 7.14], [-7.86, -3.93, 7.9], [-7.86, -1.31, 9.83], [-9.43, -3.93, 10.68], [-6.28, -1.31, 12.53], [-7.85, -3.93, 13.44], [-7.82, -1.33, 15.23], [-9.44, -3.86, 16.24], [-6.33, -1.41, 18.07], [-7.98, -3.81, 19.09], [-6.29, 3.92, 7.14], [-7.86, 1.31, 7.9], [-7.86, 3.93, 9.83], [-9.43, 1.31, 10.68], [-6.28, 3.93, 12.53], [-7.85, 1.31, 13.44], [-7.89, 3.97, 15.29], [-9.41, 1.39, 16.22], [-6.41, 3.84, 18.04], [-7.85, 1.27, 19.4], [-6.29, 9.16, 7.14], [-7.86, 6.54, 7.9], [-1.57, -1.31, 9.83], [-9.43, 6.55, 10.68], [-6.28, 9.16, 12.53], [-7.85, 6.55, 13.44], [-1.59, -1.35, 15.29], [-9.47, 6.52, 16.23], [-6.25, 9.12, 17.94], [-7.95, 6.57, 18.85], [-3.15, -1.31, 7.14], [-4.72, -3.93, 7.9], [-4.72, -1.31, 9.83], [-6.29, -3.93, 10.68], [-3.14, -1.31, 12.53], [-4.71, -3.93, 13.44], [-4.75, -1.34, 15.24], [-6.29, -3.95, 16.33], [-3.33, -1.42, 17.93], [-4.78, -3.98, 19.39], [-3.15, 3.92, 7.14], [-4.72, 1.31, 7.9], [-4.72, 3.93, 9.83], [-6.29, 1.31, 10.68], [-3.14, 3.93, 12.53], [-4.71, 1.31, 13.44], [-4.75, 3.91, 15.32], [-6.38, 1.28, 16.1], [-3.25, 3.83, 18.01], [-4.92, 1.1, 18.56], [-12.57, -1.31, 7.14], [-4.72, 6.54, 7.9], [-14.14, -1.31, 9.83], [-6.29, 6.55, 10.68], [-12.57, -1.31, 12.53], [-4.71, 6.55, 13.44], [-14.12, -1.3, 15.24], [-6.25, 6.54, 16.22], [-12.26, -1.27, 17.67], [-4.36, 6.69, 18.8], [-9.43, -6.55, 7.14], [-1.57, 1.31, 7.9], [-11.0, -6.55, 9.83], [-3.14, 1.31, 10.68], [-9.43, -6.55, 12.53], [-1.57, 1.31, 13.44], [-10.99, -6.55, 15.33], [-3.15, 1.26, 16.1], [-9.53, -6.36, 18.1], [-1.68, 1.17, 18.78], [-9.43, -1.31, 7.14], [-11.0, -3.93, 7.9], [-11.0, -1.31, 9.83], [-12.57, -3.93, 10.68], [-9.43, -1.31, 12.53], [-11.0, -3.93, 13.44], [-10.9, -1.28, 15.14], [-12.54, -3.93, 16.05], [-9.28, -1.17, 17.87], [-10.79, -2.1, 20.24], [-6.29, -6.55, 7.14], [-14.14, 1.31, 7.9], [-7.86, -6.55, 9.83], [-9.43, -9.16, 10.68], [-6.28, -6.55, 12.53], [-14.14, 1.31, 13.44], [-7.87, -6.53, 15.35], [-9.42, -9.19, 16.14], [-6.31, -6.51, 18.2], [-13.95, 1.16, 18.67], [-5.27, -3.42, 33.18], [-7.63, -4.84, 33.18], [-1.73, 1.1, 31.73], [-7.49, -2.38, 31.51], [-10.07, -6.31, 31.07], [-4.92, 1.54, 31.07], [-7.52, -7.17, 29.91], [-9.55, 5.89, 29.9], [-2.78, 2.85, 29.5], [-6.45, -4.13, 29.28], [-2.91, 0.39, 27.83], [-9.98, -8.66, 27.83], [-6.31, -1.68, 25.77], [-8.67, -3.1, 25.78], [-2.95, 2.72, 24.41], [-6.49, -4.18, 24.13], [-11.23, -4.76, 24.06], [-6.09, 3.22, 23.59], [-8.7, -5.5, 22.78], [-4.5, -2.96, 22.31], [-1.66, 1.1, 22.31], [-7.78, -2.58, 21.8], [-3.72, 2.3, 20.63], [-11.44, -4.86, 20.02], [-9.46, 3.56, 33.18], [-11.82, 2.14, 33.18], [-5.92, 8.08, 31.73], [-5.4, -5.88, 31.51], [-14.26, 0.67, 31.07], [-2.83, -1.95, 31.07], [-11.71, -0.19, 29.91], [-7.46, 2.4, 29.9], [-0.68, -0.64, 29.5], [-10.64, 2.85, 29.28], [-7.1, 7.38, 27.83], [-14.17, -1.68, 27.83], [-10.5, 5.3, 25.77], [-6.57, -6.59, 25.78], [-0.93, -0.82, 24.38], [-10.69, 2.82, 24.13], [-9.08, -8.14, 24.03], [-3.96, -0.24, 23.52], [-12.9, 1.5, 22.74], [-8.67, 4.03, 22.39], [-5.98, 8.01, 22.27], [-5.69, -6.06, 21.83], [-1.75, -1.27, 20.41], [-9.28, -8.02, 20.38], [-7.36, 0.07, 33.18], [-9.72, -1.35, 33.18], [-3.83, 4.59, 31.73], [-9.59, 1.11, 31.51], [-12.16, -2.82, 31.07], [-7.02, 5.04, 31.07], [-9.62, -3.68, 29.91], [-5.36, -1.09, 29.9], [-4.87, 6.34, 29.5], [-8.54, -0.64, 29.28], [-5.0, 3.88, 27.83], [-12.07, -5.17, 27.83], [-8.4, 1.81, 25.77], [-10.76, 0.39, 25.78], [-5.16, 6.18, 24.41], [-8.58, -0.67, 24.12], [-13.48, -1.15, 23.99], [-8.26, 6.67, 23.52], [-10.88, -2.06, 22.99], [-6.56, 0.58, 22.32], [-3.82, 4.62, 22.33], [-9.87, 0.94, 21.76], [-6.03, 5.51, 20.61], [-13.63, -1.27, 20.19]], "relaxed_positions_A": [[-9.43, 3.92, 7.14], [-11.0, 1.31, 7.9], [-11.0, 3.93, 9.83], [-12.57, 1.31, 10.68], [-9.43, 3.93, 12.53], [-11.0, 1.31, 13.44], [-11.02, 3.96, 15.32], [-12.53, 1.38, 16.16], [-9.48, 3.93, 18.14], [-10.93, 1.29, 19.03], [-6.29, -1.31, 7.14], [-7.86, -3.93, 7.9], [-7.86, -1.31, 9.83], [-9.43, -3.93, 10.68], [-6.28, -1.31, 12.53], [-7.85, -3.93, 13.44], [-7.83, -1.33, 15.25], [-9.45, -3.87, 16.28], [-6.34, -1.4, 18.08], [-8.01, -3.82, 19.14], [-6.29, 3.92, 7.14], [-7.86, 1.31, 7.9], [-7.86, 3.93, 9.83], [-9.43, 1.31, 10.68], [-6.28, 3.93, 12.53], [-7.85, 1.31, 13.44], [-7.88, 3.97, 15.3], [-9.42, 1.38, 16.26], [-6.39, 3.86, 18.06], [-7.86, 1.3, 19.34], [-6.29, 9.16, 7.14], [-7.86, 6.54, 7.9], [-1.57, -1.31, 9.83], [-9.43, 6.55, 10.68], [-6.28, 9.16, 12.53], [-7.85, 6.55, 13.44], [-1.59, -1.35, 15.28], [-9.46, 6.52, 16.26], [-6.26, 9.12, 17.96], [-7.93, 6.56, 18.9], [-3.15, -1.31, 7.14], [-4.72, -3.93, 7.9], [-4.72, -1.31, 9.83], [-6.29, -3.93, 10.68], [-3.14, -1.31, 12.53], [-4.71, -3.93, 13.44], [-4.75, -1.34, 15.25], [-6.3, -3.94, 16.35], [-3.31, -1.42, 17.96], [-4.78, -3.97, 19.38], [-3.15, 3.92, 7.14], [-4.72, 1.31, 7.9], [-4.72, 3.93, 9.83], [-6.29, 1.31, 10.68], [-3.14, 3.93, 12.53], [-4.71, 1.31, 13.44], [-4.74, 3.91, 15.32], [-6.37, 1.29, 16.13], [-3.23, 3.84, 18.04], [-4.9, 1.1, 18.61], [-12.57, -1.31, 7.14], [-4.72, 6.54, 7.9], [-14.14, -1.31, 9.83], [-6.29, 6.55, 10.68], [-12.57, -1.31, 12.53], [-4.71, 6.55, 13.44], [-14.11, -1.3, 15.24], [-6.25, 6.54, 16.24], [-12.3, -1.27, 17.7], [-4.39, 6.67, 18.8], [-9.43, -6.55, 7.14], [-1.57, 1.31, 7.9], [-11.0, -6.55, 9.83], [-3.14, 1.31, 10.68], [-9.43, -6.55, 12.53], [-1.57, 1.31, 13.44], [-11.0, -6.56, 15.32], [-3.14, 1.25, 16.14], [-9.53, -6.39, 18.12], [-1.7, 1.16, 18.81], [-9.43, -1.31, 7.14], [-11.0, -3.93, 7.9], [-11.0, -1.31, 9.83], [-12.57, -3.93, 10.68], [-9.43, -1.31, 12.53], [-11.0, -3.93, 13.44], [-10.91, -1.29, 15.15], [-12.54, -3.94, 16.07], [-9.3, -1.18, 17.89], [-10.81, -2.12, 20.27], [-6.29, -6.55, 7.14], [-14.14, 1.31, 7.9], [-7.86, -6.55, 9.83], [-9.43, -9.16, 10.68], [-6.28, -6.55, 12.53], [-14.14, 1.31, 13.44], [-7.88, -6.52, 15.35], [-9.43, -9.19, 16.16], [-6.32, -6.51, 18.18], [-13.98, 1.17, 18.73], [-5.27, -3.43, 33.23], [-7.64, -4.85, 33.23], [-1.74, 1.09, 31.77], [-7.5, -2.4, 31.56], [-10.07, -6.33, 31.12], [-4.93, 1.53, 31.12], [-7.53, -7.18, 29.96], [-9.56, 5.88, 29.95], [-2.79, 2.83, 29.55], [-6.46, -4.15, 29.33], [-2.92, 0.38, 27.88], [-9.98, -8.67, 27.88], [-6.32, -1.69, 25.82], [-8.67, -3.11, 25.83], [-2.91, 2.74, 24.5], [-6.49, -4.18, 24.16], [-11.24, -4.85, 24.16], [-6.09, 3.24, 23.66], [-8.72, -5.5, 22.82], [-4.48, -2.97, 22.32], [-1.66, 1.09, 22.38], [-7.77, -2.57, 21.86], [-3.74, 2.27, 20.72], [-11.48, -4.88, 20.09], [-9.46, 3.55, 33.23], [-11.82, 2.13, 33.23], [-5.93, 8.07, 31.77], [-5.41, -5.89, 31.56], [-14.26, 0.66, 31.12], [-2.84, -1.96, 31.12], [-11.72, -0.2, 29.96], [-7.47, 2.39, 29.95], [-0.69, -0.66, 29.55], [-10.64, 2.84, 29.33], [-7.11, 7.36, 27.88], [-14.17, -1.69, 27.88], [-10.51, 5.29, 25.82], [-6.58, -6.6, 25.83], [-0.91, -0.82, 24.46], [-10.69, 2.82, 24.17], [-9.08, -8.17, 24.11], [-3.95, -0.21, 23.63], [-12.9, 1.52, 22.76], [-8.66, 4.01, 22.44], [-5.97, 8.0, 22.33], [-5.66, -6.05, 21.9], [-1.73, -1.28, 20.48], [-9.32, -8.01, 20.44], [-7.37, 0.06, 33.23], [-9.73, -1.36, 33.23], [-3.83, 4.58, 31.77], [-9.6, 1.09, 31.56], [-12.17, -2.83, 31.12], [-7.02, 5.02, 31.12], [-9.63, -3.69, 29.96], [-5.37, -1.1, 29.95], [-4.88, 6.32, 29.55], [-8.55, -0.65, 29.33], [-5.01, 3.87, 27.88], [-12.08, -5.18, 27.88], [-8.41, 1.8, 25.82], [-10.77, 0.38, 25.83], [-5.13, 6.18, 24.49], [-8.58, -0.67, 24.14], [-13.47, -1.16, 24.05], [-8.25, 6.7, 23.57], [-10.9, -2.07, 23.03], [-6.52, 0.58, 22.38], [-3.81, 4.61, 22.38], [-9.84, 0.96, 21.82], [-6.01, 5.51, 20.69], [-13.65, -1.29, 20.23]], "largest_force_eV_per_A": 0.047}, "notes_on_the_results": {"warnings": ["ZrTe₅ has few states at its Fermi level, which its faces, strain or doping can therefore move, and it's calculated without spin–orbit coupling.", "The joined cell has rearranged, moving an atom of Mg in Mg by 2.3 Å and an atom of Te in ZrTe₅ by 2.4 Å, and another search could end elsewhere.", "The crystals have begun to react or mix, and the values include that. These atoms have lost at least half of their shortest bonds to their own crystal, and are bonded to the other: 1 Te of ZrTe₅ (from Zr to Mg) and 1 Te of ZrTe₅ (from Te to Mg)."]}, "run_times": ["structure search with the learned potential PET-MAD and D3 (172 atoms): 425 s on 16 vCPUs (AMD EPYC).", "r²SCAN+rVV10 relaxation of a slab in our DFT code, 3 runs (72 to 172 atoms): 106 to 973 s each on 16 vCPUs (Intel Xeon).", "r²SCAN+rVV10 single point of a slab in our DFT code (172 atoms): 329 s on 60 vCPUs (AMD EPYC).", "r²SCAN+rVV10 single point of a slab in our DFT code, 2 runs (72 to 100 atoms): 205 to 474 s each on 16 vCPUs (Intel Xeon)."]}